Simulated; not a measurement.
{"formula": "NaCu6Se4", "space_group": "R-3m", "property": "electric field gradients and quadrupole couplings", "method": {"name": "r²SCAN", "program": "dft", "known_error": "In our tests on 74 crystals, 83 quadrupole couplings of various elements lay typically 10% from the measured ones, and within 25% four times in five, though small ones can be far off."}, "notes": ["The gradients are for atoms at rest. Vzz is the tensor's principal value of largest size. A coupling is the size of eQVzz/h, for the isotope's tabulated quadrupole moment Q (Stone, IAEA, INDC(NDS)-0833, 2021). A site's number counts its element's sites in the structure's order."], "caution": "Some of these results are doubtful; see the notes after them.", "values": {"sites": {"Na": {"Vzz_1e21_V_per_m2": -0.22, "asymmetry": 0.0, "isotope": "23Na", "quadrupole_coupling_size_MHz": 0.559, "highest_NQR_line_MHz": 0.28}, "Cu1": {"Vzz_1e21_V_per_m2": 0.32, "asymmetry": 0.0, "Vzz_axis": "along c (towards a neighbouring Se)", "isotope": "63Cu", "quadrupole_coupling_size_MHz": 1.72, "highest_NQR_line_MHz": 0.86}, "Cu2": {"Vzz_1e21_V_per_m2": 4.58, "asymmetry": 0.0, "Vzz_axis": "along c", "isotope": "63Cu", "quadrupole_coupling_size_MHz": 24.4, "highest_NQR_line_MHz": 12.2}, "Cu3": {"Vzz_1e21_V_per_m2": -2.0, "asymmetry": 0.0, "Vzz_axis": "along c (towards a neighbouring Se)", "isotope": "63Cu", "quadrupole_coupling_size_MHz": 10.6, "highest_NQR_line_MHz": 5.32}, "Se1": {"Vzz_1e21_V_per_m2": 1.23, "asymmetry": 0.0}, "Se2": {"Vzz_1e21_V_per_m2": -0.67, "asymmetry": 0.0}}}, "structure": {"cell": {"a": 4.032, "c": 41.386}, "sites": [["Na", "3a", 0, 0, 0], ["Cu", "6c", 0, 0, 0.1481], ["Cu", "6c", 0, 0, 0.2736], ["Cu", "6c", 0, 0, 0.4365], ["Se", "6c", 0, 0, 0.2073], ["Se", "6c", 0, 0, 0.3791]], "relaxed_in": "r²SCAN", "starting_structure": "a calculated one from the Materials Cloud three-dimensional crystals database, as copied in the data set Massive Atomic Diversity"}, "ground_state": {"method": "r²SCAN", "program": "dft", "energy_above_hull_meV_per_atom": 43, "magnetic_order": "none"}, "notes_on_the_results": {"notes": ["By Löwdin's projections, Cu1's d orbitals hold 9.83 electrons, and dxy + dx²−y² − (dxz + dyz)/2 − dz² is +0.03, with z along the axis of Vzz; Cu2's d orbitals hold 9.80 electrons, and dxy + dx²−y² − (dxz + dyz)/2 − dz² is −0.03, with z along the axis of Vzz; Cu3's d orbitals hold 9.83 electrons, and dxy + dx²−y² − (dxz + dyz)/2 − dz² is +0.02, with z along the axis of Vzz. These counts move charge from anions to cations, so they compare only between sites with like neighbours, and to about 0.03 electron. A positive imbalance makes Vzz more positive, but uneven p orbitals, which aren't counted, often outweigh it.", "At Na, Se1 and Se2, a coarser mesh of k-points may change the gradient by up to a quarter, or by 0.04 × 10²¹ V/m² where it is small."]}, "run_times": {"this_property": ["r²SCAN single point with electric field gradients (11 atoms, 1,024 k-points): 12 s on 16 vCPUs (AMD EPYC).", "r²SCAN single point with electric field gradients (11 atoms, 432 k-points): 19 s on 4 vCPUs (AMD EPYC).", "r²SCAN single point (11 atoms, 432 k-points): 34 s on 4 vCPUs (AMD EPYC).", "Together these used 6.7 vCPU-minutes."]}}